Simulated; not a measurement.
{"formula": "TlMnGe2Cl8", "space_group": "P-1", "property": "band gap", "method": {"name": "HSE06, without phonons or spin–orbit coupling, but for the values that name the coupling", "program": "dft", "known_error": "In our tests on 44 magnetic insulators of 3d metals, HSE06 missed the measured gap, mostly an edge of absorption, by 0.7 eV on average, and was usually too wide."}, "notes": ["Whether the gap is direct is judged in the zone of the magnetic cell, which is twice as large as the crystal's primitive cell and folds its bands.", "That is with the moments along c, and is only an estimate, since a magnet's band edges may be other states in the two methods.", "The remaining notes are on the crystal's structure and ground state.", "r²SCAN+U+rVV10 can choose the wrong magnetic order, or give one to a crystal that really has none."], "caution": "The crystal's structure or ground state is in some doubt; see the notes after the results.", "structure": {"cell": {"a": 5.763, "b": 7.405, "c": 8.263, "alpha": 96.2, "beta": 95.24, "gamma": 110.59}, "sites": [["Tl", "1a", 0, 0, 0], ["Mn", "1b", 0, 0, 0.5], ["Ge", "2i", 0.2847, 0.6525, 0.6665], ["Cl", "2i", 0.0377, 0.7702, 0.3102], ["Cl", "2i", 0.2781, 0.2907, 0.3464], ["Cl", "2i", 0.3438, 0.0098, 0.6735], ["Cl", "2i", 0.3355, 0.6976, 0.9441]], "relaxed_in": "r²SCAN+U+rVV10 (U = 1.7 eV on Mn)", "starting_structure": "a calculated one from the Alexandria database"}, "values": {"band_gap_eV": 1.57, "gap_type": "indirect, but nearly direct", "least_direct_gap_eV": 1.58, "band_gap_with_spin_orbit_eV": 1.57, "sizes_of_the_largest_moments_within_atomic_spheres_μB": {"Mn": 3.71}}, "ground_state": {"method": "r²SCAN+U+rVV10", "program": "dft", "energy_above_hull_meV_per_atom": 132, "band_gap_eV": 0.75, "band_gap_with_spin_orbit_eV": 0.74, "magnetic_order": "antiferromagnetic", "kind_of_order_is_decided_in_this_method": false}, "notes_on_the_results": {"notes": ["Spin–orbit coupling doesn't change the gap in r²SCAN+U+rVV10 on this structure, and so is taken not to change HSE06's.", "The remaining notes are on the crystal's structure and ground state.", "The magnetic order is undecided, since the lowest states are too close to rank with confidence.", "The gap depends on the order: in r²SCAN+U+rVV10 and on the same k-points, another state, with a net moment of 4.0 μB per formula unit, has a gap that is 0.05 eV narrower."]}, "run_times": {"this_property": ["HSE06 single point with band energies (24 atoms, 12 k-points, bands at 5 k-points, spin-polarised): 75 s on 32 vCPUs (Intel Xeon)."]}}